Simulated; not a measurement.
{"series": "Responses to fields and strains: Fluorite oxides with 2 In on cation sites and 2 Ta on cation sites, in a cell of 32 formula units, stress-free", "what_changes": "the host", "about": "These values are gathered from the members' own records, and the series may have further members that aren't given here. A pair of members is compared in the methods that have both. The methods disagree on it if two put it in opposite orders, each by more than any stated margin, and it's otherwise too close to tell if one is within that margin. Signs are counted likewise. A percentage is null where the mean size is within the margin. Agreement between methods doesn't show that they're right.", "quantities": [{"quantity": "the polar phase's mean static permittivity", "methods_and_checks": ["DFT, for one domain at 0 K, from structures that the learned potential PET-MAD proposed. Each functional has its own relaxations. Against measurements, the static permittivity of stress-free cells in r²SCAN+rVV10 had errors of −31 to +145% (8 values) in HfO2 and its alloys and −11 to +27% (6 values) in ZrO2 and its alloys."], "members": [{"member": "Hf0.5Zr0.5O2", "r²SCAN+rVV10": 23.1, "r²SCAN": 23.9, "PBEsol": 24.5, "LDA": 23.0, "HSE06": 23.1}, {"member": "HfO2", "r²SCAN+rVV10": 21.3, "r²SCAN": 22.1, "PBEsol": 22.7, "LDA": 21.5, "HSE06": 21.3}, {"member": "ZrO2", "r²SCAN+rVV10": 25.0, "r²SCAN": 25.9, "PBEsol": 26.4, "LDA": 24.5, "HSE06": 24.9}], "agreement": {"margin": 0.2, "all methods": {"on_each_member's_sign": {"agree": 3, "disagree": 0}, "on_each_pair's_order": {"agree": 3, "disagree": 0}}, "r²SCAN against r²SCAN+rVV10": {"on_each_member's_sign": {"agree": 3, "disagree": 0}, "on_each_pair's_order": {"agree": 3, "disagree": 0}, "mean_difference": 0.833, "mean_absolute_difference_as_percent_of_the_mean_size": 3.6, "mean_absolute_difference_in_changes_between_members_as_percent_of_their_mean_size": 2.7}, "PBEsol against r²SCAN+rVV10": {"on_each_member's_sign": {"agree": 3, "disagree": 0}, "on_each_pair's_order": {"agree": 3, "disagree": 0}, "mean_difference": 1.4, "mean_absolute_difference_as_percent_of_the_mean_size": 6.1, "mean_absolute_difference_in_changes_between_members_as_percent_of_their_mean_size": 0.0}, "LDA against r²SCAN+rVV10": {"on_each_member's_sign": {"agree": 3, "disagree": 0}, "on_each_pair's_order": {"agree": 3, "disagree": 0}, "mean_difference": -0.133, "mean_absolute_difference_as_percent_of_the_mean_size": 1.2, "mean_absolute_difference_in_changes_between_members_as_percent_of_their_mean_size": 18.9}, "HSE06 against r²SCAN+rVV10": {"on_each_member's_sign": {"agree": 3, "disagree": 0}, "on_each_pair's_order": {"agree": 3, "disagree": 0}, "mean_difference": -0.0333, "mean_absolute_difference_as_percent_of_the_mean_size": 0.1, "mean_absolute_difference_in_changes_between_members_as_percent_of_their_mean_size": 2.7}}}, {"quantity": "the polar phase's e33, in C/m²", "methods_and_checks": ["DFT, for one domain at 0 K, from structures that the learned potential PET-MAD proposed. Each functional has its own relaxations. Signs are for an axis along the polarisation, as counted from the fluorite structure. This quantity wasn't checked against measurements in HfO2 or ZrO2."], "members": [{"member": "Hf0.5Zr0.5O2", "r²SCAN+rVV10": -1.55, "r²SCAN": -1.45, "PBEsol": -1.47, "LDA": -1.62, "HSE06": -1.43}, {"member": "HfO2", "r²SCAN+rVV10": -1.42, "r²SCAN": -1.33, "PBEsol": -1.37, "LDA": -1.48, "HSE06": -1.37}, {"member": "ZrO2", "r²SCAN+rVV10": -1.69, "r²SCAN": -1.56, "PBEsol": -1.59, "LDA": -1.77, "HSE06": -1.51}], "agreement": {"margin": 0.015, "all methods": {"on_each_member's_sign": {"agree": 3, "disagree": 0}, "on_each_pair's_order": {"agree": 3, "disagree": 0}}, "r²SCAN against r²SCAN+rVV10": {"on_each_member's_sign": {"agree": 3, "disagree": 0}, "on_each_pair's_order": {"agree": 3, "disagree": 0}, "mean_difference": 0.107, "mean_absolute_difference_as_percent_of_the_mean_size": 6.9, "mean_absolute_difference_in_changes_between_members_as_percent_of_their_mean_size": 14.8}, "PBEsol against r²SCAN+rVV10": {"on_each_member's_sign": {"agree": 3, "disagree": 0}, "on_each_pair's_order": {"agree": 3, "disagree": 0}, "mean_difference": 0.0767, "mean_absolute_difference_as_percent_of_the_mean_size": 4.9, "mean_absolute_difference_in_changes_between_members_as_percent_of_their_mean_size": 18.5}, "LDA against r²SCAN+rVV10": {"on_each_member's_sign": {"agree": 3, "disagree": 0}, "on_each_pair's_order": {"agree": 3, "disagree": 0}, "mean_difference": -0.07, "mean_absolute_difference_as_percent_of_the_mean_size": 4.5, "mean_absolute_difference_in_changes_between_members_as_percent_of_their_mean_size": 7.4}, "HSE06 against r²SCAN+rVV10": {"on_each_member's_sign": {"agree": 3, "disagree": 0}, "on_each_pair's_order": {"agree": 3, "disagree": 0}, "mean_difference": 0.117, "mean_absolute_difference_as_percent_of_the_mean_size": 7.5, "mean_absolute_difference_in_changes_between_members_as_percent_of_their_mean_size": 48.1}}}, {"quantity": "the polar phase's d33 with its plane clamped, in pm/V", "methods_and_checks": ["DFT, for one domain at 0 K, from structures that the learned potential PET-MAD proposed. Each functional has its own relaxations. Signs are for an axis along the polarisation, as counted from the fluorite structure. This quantity wasn't checked against measurements in HfO2 or ZrO2."], "members": [{"member": "Hf0.5Zr0.5O2", "r²SCAN+rVV10": -4.05, "r²SCAN": -3.76, "PBEsol": -4.01, "LDA": -4.27, "HSE06": -3.63}, {"member": "HfO2", "r²SCAN+rVV10": -3.57, "r²SCAN": -3.33, "PBEsol": -3.6, "LDA": -3.76, "HSE06": -3.39}, {"member": "ZrO2", "r²SCAN+rVV10": -4.58, "r²SCAN": -4.18, "PBEsol": -4.45, "LDA": -4.83, "HSE06": -3.89}], "agreement": {"margin": 0.05, "all methods": {"on_each_member's_sign": {"agree": 3, "disagree": 0}, "on_each_pair's_order": {"agree": 3, "disagree": 0}}, "r²SCAN against r²SCAN+rVV10": {"on_each_member's_sign": {"agree": 3, "disagree": 0}, "on_each_pair's_order": {"agree": 3, "disagree": 0}, "mean_difference": 0.31, "mean_absolute_difference_as_percent_of_the_mean_size": 7.6, "mean_absolute_difference_in_changes_between_members_as_percent_of_their_mean_size": 15.8}, "PBEsol against r²SCAN+rVV10": {"on_each_member's_sign": {"agree": 3, "disagree": 0}, "on_each_pair's_order": {"agree": 3, "disagree": 0}, "mean_difference": 0.0467, "mean_absolute_difference_as_percent_of_the_mean_size": 1.6, "mean_absolute_difference_in_changes_between_members_as_percent_of_their_mean_size": 15.8}, "LDA against r²SCAN+rVV10": {"on_each_member's_sign": {"agree": 3, "disagree": 0}, "on_each_pair's_order": {"agree": 3, "disagree": 0}, "mean_difference": -0.22, "mean_absolute_difference_as_percent_of_the_mean_size": 5.4, "mean_absolute_difference_in_changes_between_members_as_percent_of_their_mean_size": 5.9}, "HSE06 against r²SCAN+rVV10": {"on_each_member's_sign": {"agree": 3, "disagree": 0}, "on_each_pair's_order": {"agree": 3, "disagree": 0}, "mean_difference": 0.43, "mean_absolute_difference_as_percent_of_the_mean_size": 10.6, "mean_absolute_difference_in_changes_between_members_as_percent_of_their_mean_size": 50.5}}}, {"quantity": "the tetragonal phase's mean static permittivity", "methods_and_checks": ["DFT, for one domain at 0 K, from structures that the learned potential PET-MAD proposed. Each functional has its own relaxations. Against measurements, the static permittivity of stress-free cells in r²SCAN+rVV10 had errors of −31 to +145% (8 values) in HfO2 and its alloys and −11 to +27% (6 values) in ZrO2 and its alloys."], "members": [{"member": "Hf0.5Zr0.5O2", "r²SCAN+rVV10": 63.6, "r²SCAN": 72.9, "PBEsol": 70.4, "LDA": 55.1, "HSE06": 67.5}, {"member": "HfO2", "note": "In every method the tetragonal cell has distorted with the cell's own period, and only 43 to 79% of the Hf and Zr that could have eight bonds keep them. That can halve its permittivity.", "r²SCAN+rVV10": 54.5, "r²SCAN": 62.0, "PBEsol": 61.4, "LDA": 49.6, "HSE06": 50.5}, {"member": "ZrO2", "r²SCAN+rVV10": 57.4, "r²SCAN": 68.3, "PBEsol": 62.6, "LDA": 49.0, "HSE06": 64.6}], "agreement": {"margin": 0.6, "all methods": {"on_each_member's_sign": {"agree": 3, "disagree": 0}, "on_each_pair's_order": {"agree": 2, "disagree": 0, "too_close_to_tell": 1}}, "r²SCAN against r²SCAN+rVV10": {"on_each_member's_sign": {"agree": 3, "disagree": 0}, "on_each_pair's_order": {"agree": 3, "disagree": 0}, "mean_difference": 9.23, "mean_absolute_difference_as_percent_of_the_mean_size": 15.8, "mean_absolute_difference_in_changes_between_members_as_percent_of_their_mean_size": 37.4}, "PBEsol against r²SCAN+rVV10": {"on_each_member's_sign": {"agree": 3, "disagree": 0}, "on_each_pair's_order": {"agree": 3, "disagree": 0}, "mean_difference": 6.3, "mean_absolute_difference_as_percent_of_the_mean_size": 10.8, "mean_absolute_difference_in_changes_between_members_as_percent_of_their_mean_size": 18.7}, "LDA against r²SCAN+rVV10": {"on_each_member's_sign": {"agree": 3, "disagree": 0}, "on_each_pair's_order": {"agree": 2, "disagree": 0, "too_close_to_tell": 1}, "mean_difference": -7.27, "mean_absolute_difference_as_percent_of_the_mean_size": 12.4, "mean_absolute_difference_in_changes_between_members_as_percent_of_their_mean_size": 39.6}, "HSE06 against r²SCAN+rVV10": {"on_each_member's_sign": {"agree": 3, "disagree": 0}, "on_each_pair's_order": {"agree": 3, "disagree": 0}, "mean_difference": 2.37, "mean_absolute_difference_as_percent_of_the_mean_size": 8.6, "mean_absolute_difference_in_changes_between_members_as_percent_of_their_mean_size": 123.1}}}, {"quantity": "the monoclinic phase's mean static permittivity", "methods_and_checks": ["DFT, for one domain at 0 K, from structures that the learned potential PET-MAD proposed. Each functional has its own relaxations. Against measurements, the static permittivity of stress-free cells in r²SCAN+rVV10 had errors of −31 to +145% (8 values) in HfO2 and its alloys and −11 to +27% (6 values) in ZrO2 and its alloys."], "members": [{"member": "Hf0.5Zr0.5O2", "r²SCAN+rVV10": 18.9, "r²SCAN": 19.3, "PBEsol": 19.9, "LDA": 18.9, "HSE06": 18.6}, {"member": "HfO2", "r²SCAN+rVV10": 17.8, "r²SCAN": 18.2, "PBEsol": 18.8, "LDA": 18.0, "HSE06": 17.6}, {"member": "ZrO2", "r²SCAN+rVV10": 20.1, "r²SCAN": 20.5, "PBEsol": 21.0, "LDA": 19.8, "HSE06": 19.7}], "agreement": {"margin": 0.2, "all methods": {"on_each_member's_sign": {"agree": 3, "disagree": 0}, "on_each_pair's_order": {"agree": 3, "disagree": 0}}, "r²SCAN against r²SCAN+rVV10": {"on_each_member's_sign": {"agree": 3, "disagree": 0}, "on_each_pair's_order": {"agree": 3, "disagree": 0}, "mean_difference": 0.4, "mean_absolute_difference_as_percent_of_the_mean_size": 2.1, "mean_absolute_difference_in_changes_between_members_as_percent_of_their_mean_size": 0.0}, "PBEsol against r²SCAN+rVV10": {"on_each_member's_sign": {"agree": 3, "disagree": 0}, "on_each_pair's_order": {"agree": 3, "disagree": 0}, "mean_difference": 0.967, "mean_absolute_difference_as_percent_of_the_mean_size": 5.1, "mean_absolute_difference_in_changes_between_members_as_percent_of_their_mean_size": 4.3}, "LDA against r²SCAN+rVV10": {"on_each_member's_sign": {"agree": 3, "disagree": 0}, "on_each_pair's_order": {"agree": 3, "disagree": 0}, "mean_difference": -0.0333, "mean_absolute_difference_as_percent_of_the_mean_size": 0.9, "mean_absolute_difference_in_changes_between_members_as_percent_of_their_mean_size": 21.7}, "HSE06 against r²SCAN+rVV10": {"on_each_member's_sign": {"agree": 3, "disagree": 0}, "on_each_pair's_order": {"agree": 3, "disagree": 0}, "mean_difference": -0.3, "mean_absolute_difference_as_percent_of_the_mean_size": 1.6, "mean_absolute_difference_in_changes_between_members_as_percent_of_their_mean_size": 8.7}}}]}